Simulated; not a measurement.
{"formula": "CaCrSi4O10", "space_group": "P4/ncc", "property": "a calculation that gave no result", "of": {"calculation": "magnetocrystalline anisotropy", "settings": {"functional": "r2SCAN", "self-consistent": false}}, "method": {"name": "magnetocrystalline anisotropy, for the crystal as relaxed in r²SCAN+U (U = 1 eV on Cr)", "program": "dft"}, "notes": ["The remaining notes are on the crystal's structure and ground state.", "In our tests on oxides, the gap in r²SCAN with a U missed measured ones by 0.5 eV on average, and was about as often too wide as too narrow.", "r²SCAN+U can choose the wrong magnetic order, or give one to a crystal that really has none."], "caution": "The crystal's structure or ground state is in some doubt; see the notes after the results.", "structure": {"origin_choice": 2, "cell": {"a": 7.389, "c": 15.155}, "sites": [["Ca", "4b", 0.75, 0.25, 0], ["Cr", "4c", 0.25, 0.25, 0.0795], ["Si", "16g", 0.0022, 0.0781, 0.3526], ["O", "8f", 0.5428, 0.4572, 0.25], ["O", "16g", 0.0004, 0.1457, 0.0815], ["O", "16g", 0.0004, 0.2043, 0.8729]], "relaxed_in": "r²SCAN+U (U = 1 eV on Cr)", "starting_structure": "a measured one from the Crystallography Open Database"}, "ground_state": {"method": "r²SCAN+U", "program": "dft", "energy_above_hull_meV_per_atom": 24, "magnetic_order": "antiferromagnetic", "kind_of_order_is_decided_in_this_method": false}, "notes_on_the_results": {"notes": ["The anisotropy is not settled, since the spins' response to spin–orbit coupling comes out unstable. An unstable response may be the method's fault, or the calculated collinear order may be no minimum.", "The remaining notes are on the crystal's structure and ground state.", "The lowest calculated mixture of competing phases rests on the fitted energy of Cr, with which that metal's compounds are usually off by 0.1 eV for each of its atoms, and seldom by over 0.3. Alloys and other metal-rich compounds of Cr are left out in r²SCAN+U, and one of them might lower the mixture.", "The magnetic order is undecided, since the lowest states are too close to rank with confidence.", "The gap depends on the order: in r²SCAN+U and on the same k-points, another state, with a net moment of 2.0 μB per formula unit, has a gap that is 0.14 eV narrower."]}, "run_times": {"this_calculation": ["r²SCAN single point with force-theorem magnetic anisotropy, stopped by an error, 3 runs (64 atoms, 18 k-points, spin-polarised): 5.2 to 6.7 min each on 16 vCPUs (AMD EPYC), summing to 19 min."]}}